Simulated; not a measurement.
{"formula": "Ca9In3O2", "space_group": "C2/m", "property": "pair of antisites", "of": {"defect": "Ca and In on each other's sites", "charge": 0}, "method": {"name": "r²SCAN supercell, relaxed in a fixed cell", "program": "dft", "known_error": "It wasn't checked against measurement; in our tests larger cells changed it by up to 0.52 eV, and may change it by more where the two atoms aren't neighbours or leave their sites."}, "notes": ["Two nearby atoms of unlike elements, from among Ca and In, were exchanged in a ferrimagnetic supercell of 112 atoms that repeats every 11.3 Å, and all atoms were relaxed in the fixed cell.", "An element's sites are numbered in the order in which the structure lists them.", "The remaining notes are on the crystal's structure and ground state.", "r²SCAN can give a metal moments that are too large, or that the real one lacks, and can choose the wrong order."], "values": {"energy_to_exchange_two_nearby_atoms_eV": 2.37}, "structure": {"cell": {"a": 11.847, "b": 7.118, "c": 8.568, "beta": 93.55}, "sites": [["Ca", "2a", 0, 0, 0], ["Ca", "4e", 0.25, 0.25, 0], ["Ca", "4i", 0.3341, 0, 0.3219], ["Ca", "8j", 0.0915, 0.2379, 0.3236], ["In", "2b", 0, 0.5, 0], ["In", "4i", 0.1645, 0, 0.663], ["O", "4i", 0.1688, 0, 0.1646]], "relaxed_in": "r²SCAN", "starting_structure": "a calculated one from the Alexandria database"}, "ground_state": {"method": "r²SCAN", "program": "dft", "energy_above_hull_meV_per_atom": 22, "magnetic_order": "ferrimagnetic", "kind_of_order_is_decided_in_this_method": false}, "notes_on_the_results": {"notes": ["The cheapest pair is Ca4–In2 (3.43 Å), whose exchange takes 2.37 eV.", "The mean distance to the atoms that were nearest to each site goes from 2.39 to 3.41 Å with In on Ca4's site (1 O) and from 3.50 to 3.69 Å with Ca on In2's site (11 Ca and 1 In, which end at 3.24 to 3.96 Å). Those atoms are each site's nearest before the swap, and needn't be so afterwards. The distances that shorten by 0.4 Å or more, to under 3.6 Å, are 1 Ca–In from 3.58 to 3.13 Å and 1 Ca–In from 3.73 to 3.26 Å. One In atom moves by 0.6 Å.", "It changes the crystal's net moment by −1.69 μB.", "A learned potential (PET-OMat) gave DFT its first guesses, and found no other low minimum by pushing the atoms around this pair, leaving aside any in which it goes back. Also relaxed: another Ca4–In2 (3.43 Å), at the same energy; a third Ca4–In2 (3.43 Å), 0.01 eV higher; a fourth Ca4–In2 (3.43 Å), 0.01 eV higher; Ca4–In2 (3.48 Å), 0.06 eV higher; another Ca4–In2 (3.48 Å), 0.06 eV higher; a third Ca4–In2 (3.48 Å), 0.07 eV higher; a fourth Ca4–In2 (3.48 Å), 0.08 eV higher; Ca4–In2 (3.44 Å), 0.10 eV higher; another Ca4–In2 (3.44 Å), 0.10 eV higher; a further Ca4–In2 (3.43 Å), 0.11 eV higher; a third Ca4–In2 (3.44 Å), 0.13 eV higher; Ca3–In2 (3.65 Å), 0.14 eV higher; and 47 more. Further pairs were relaxed only with that potential, which puts Ca2–In1 (3.45 Å), Ca2–In1 (3.46 Å), another Ca2–In1 (3.45 Å) and 24 more higher, though it can misrank them.", "The remaining notes are on the crystal's structure and ground state.", "The crystal's relaxation began in space group P-3m1 with 14 atoms in the primitive cell, and didn't keep that symmetry."]}, "run_times": {"this_property": ["Choice of a supercell: 2 s on 16 vCPUs (AMD EPYC).", "The learned potential PET-OMat, relaxations of a supercell with an antisite pair (112 atoms, 87 defect positions): 4.0 min on 16 vCPUs (AMD EPYC).", "r²SCAN relaxation in a fixed cell, 61 runs (112 atoms, 8 k-points, spin-polarised): from 15 min (6 steps) to 70 min (7 steps) on 16 vCPUs, summing to 35 h.", "r²SCAN single point, 2 runs (56 atoms, spin-polarised): 4.5 min (16 k-points) and 32 min (120 k-points) on 16 vCPUs (Intel Xeon).", "r²SCAN single point, 15 runs (112 atoms, 60 k-points, spin-polarised): 56 to 99 min each on 32 vCPUs (Intel Xeon), summing to 20 h.", "Together these used 1202 vCPU-hours.", "Its runs, timed or not, include those on the perfect crystal."]}}